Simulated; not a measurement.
{"formula": "La4RhIn12", "space_group": "Im-3m", "property": "relaxed structure and formation energy", "method": {"name": "r²SCAN", "program": "dft", "known_error": "On alloys and other crystals with few anions or none in our tests, it missed measured formation enthalpies by 0.05 eV per atom and volumes by 1.5% on average. Its competing phases and elements may have used any of our builds. Put on one zero, their energies agreed within 0.13 meV per atom in nine of ten, but about one magnetic run in fifty ended in another state."}, "notes": ["A learned potential took the relaxation's first steps, and DFT finished it. No distortion of lower symmetry was looked for, except any that an order of spins or orbitals brings, so the crystal may be unstable against one.", "The hull is built from a list of measured and predicted phases of these elements, in the same method. Most of those were relaxed by a learned potential and then loosely by DFT, which in a few left the potential's cell as it was.", "In our tests the cohesive energies of 22 transition metals missed by 0.4 eV per atom on average, and a compound carries its elements' errors in proportion.", "The states at the Fermi level are averaged over about 0.1 eV.", "A label such as In1 counts that element's sites, in the structure's order.", "The formation energy is relative to double hcp La, fcc Rh and tetragonal In.", "Our list of phases has no other structure of this formula, so none was compared."], "structure": {"cell": {"a": 9.573}, "sites": [["La", "8c", 0.25, 0.25, 0.25], ["Rh", "2a", 0, 0, 0], ["In", "12d", 0.25, 0, 0.5], ["In", "12e", 0.2807, 0, 0]], "relaxed_in": "r²SCAN", "before_relaxation": {"source": "a calculated one from the Alexandria database", "space_group": "Im-3m", "cell": {"a": 9.612}, "sites": [["La", "8c", 0.25, 0.25, 0.25], ["Rh", "2a", 0, 0, 0], ["In", "12d", 0.25, 0, 0.5], ["In", "12e", 0.2807, 0, 0]]}}, "values": {"formation_energy_eV_per_atom": -0.634, "energy_above_hull_meV_per_atom": 0, "cohesive_energy_eV_per_atom": 3.57, "band_gap_eV": 0.0, "states_at_fermi_level_per_eV_per_atom": 0.33, "unenhanced_sommerfeld_coefficient_mJ_per_K2_per_mol_of_atoms": 0.79, "density_g_per_cm3": 7.71, "volume_Å3_per_atom": 25.8, "magnetic_order": "none", "dimensions_of_bonding": 3, "is_polar": false, "nearest_neighbours_Å": {"Rh–In": 2.69, "In–In": 3.18, "La–In": 3.38}, "neighbours": {"La": "12 In (6 at 3.38 and 6 at 3.40 Å) [cuboctahedron]", "Rh": "6 In at 2.69 Å [octahedron]", "In1": "8 In (4 at 3.18 and 4 at 3.38 Å) and 4 La at 3.38 Å [cuboctahedron]", "In2": "1 Rh at 2.69 Å, 4 In at 3.18 Å and 4 La at 3.40 Å"}, "lowest_mixture_of_other_formulas": [{"formula": "LaIn3", "space_group": "P6_3/mmc", "share_of_atoms": 0.672, "formation_energy_eV_per_atom": -0.598, "structure_is_by_analogy": true}, {"formula": "La4Rh3In16", "space_group": "P4/mmm", "share_of_atoms": 0.193, "formation_energy_eV_per_atom": -0.618, "structure_is_by_analogy": true}, {"formula": "LaRhIn2", "space_group": "Cmcm", "share_of_atoms": 0.135, "formation_energy_eV_per_atom": -0.772, "structure_is_from": "the Materials Project"}], "energy_above_that_mixture_meV_per_atom": -9}, "notes_on_the_results": {"notes": ["The relaxed crystal is itself among the listed phases, one from Alexandria.", "No moments survive from a start with parallel spins."]}, "run_times": {"relaxation_and_ground_state": ["The learned potential PET-MAD, first guess at the structure, which DFT may not use (17 atoms): 9 s on 4 vCPUs (AMD EPYC).", "r²SCAN single point, 3 runs (17 atoms): from 12 s (3×3×3 k-mesh, spin-polarised) to 20 s (5×5×5 k-mesh, spin-polarised, light settings) on 4 vCPUs (AMD EPYC), summing to 45 s.", "r²SCAN single point (17 atoms, 8×8×8 k-mesh): 15 s on 16 vCPUs (AMD EPYC).", "r²SCAN relaxation (17 atoms, 5×5×5 k-mesh, 5 steps): 11 s on 16 vCPUs (AMD EPYC).", "r²SCAN single point with band energies (17 atoms, 5×5×5 k-mesh, bands at 29 k-points): 10 s on 16 vCPUs (AMD EPYC).", "Together these used 13 vCPU-minutes."]}}